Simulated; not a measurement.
{"property": "binding of a point defect to a dislocation", "host": "Si", "host_structure": "diamond-cubic", "dislocation": "90° Shockley partial", "burgers_vector": "1/6⟨112⟩, 2.22 Å long", "line": "⟨110⟩", "glide_plane": "{111}", "form": "glide set, with the double-period reconstruction", "defect": "Ru in place of Si", "series": ["Substitutes for Si, and its vacancy, at the 90° Shockley partial (double period) in Si, by defect", "Ru in place of Si at the dislocations of Si, by dislocation", "Substitutional Ru at the 90° Shockley partial (double period) in diamond-cubic elements, by host"], "definition": "The defect's energy in the perfect crystal less that at its best place found at the core, each over the same cell without it, so that a positive value means attraction. The defect is defined by the atoms added and removed, and may take any shape. The main value has the Fermi level at the middle of each method's own gap, and on each side the charge that HSE06 makes stable there, among those found. The cores' own bands keep their filling.", "cell": "A periodic cell of 576 atoms, 15.4 Å long along the line, has two straight dislocations of opposite sign, joined by a ribbon of intrinsic stacking fault. Each lies 19 Å from the nearest other, and the cell was strained to cancel its mean stress, except along the line. One dislocation takes the defect.", "method": "Plane-wave PAW DFT in our DFT code, at 0 K, with no vibrations or spin–orbit coupling. Every run has a cutoff of 330 eV (the middle of its fade, and below the program's default for many elements) and Gaussian smearing of 0.01 eV. r²SCAN relaxed the structures, at its own lattice. The values in HSE06 and a dielectric-dependent r²SCAN hybrid (8.5% exact exchange, which is 1/ε∞ in r²SCAN) are single points on those. Each supercell's energy follows our DFT code's search for lower electronic states, magnetic ones included. The reference is a perfect supercell of 576 atoms with the same length along the line. Forces are under 0.02 eV/Å, at the k-point (¼, ¼, ¼). Charged cells have Kumagai and Oba's correction, with r²SCAN's static permittivity (a mean of 11.7), and the two cells are aligned by the potential at the atoms farthest from the cores. A charge counts only where our own test finds its carriers bound to the defect, and not spread through the cell or along a core. A carrier that only a hybrid's own relaxation would trap is missed.", "search": "At the core the learned potential PET-MAD made 79 relaxations, from unlike sites and from random leaps. At each charge of the main search another learned potential relaxed 59 starts. DFT relaxed 17 structures: the lowest of those and some sites picked for their strain or bonding, and at other charges its own lowest and some with a bond opened. The perfect crystal was searched likewise, with 4 in DFT.", "known_errors": "This kind of calculation missed its small check against measurements. In Si, r²SCAN binds neutral O 44% and neutral B 90% more strongly than measured, and neutral Au 53% more weakly, though measurements average over sites. A weaker check of sites, mostly against images of nitride alloys, passed with 9 of 10: in eight cases in GaN, AlN and diamond (four from one experiment) r²SCAN puts the solute on the observed side of the core, as its size alone would, and in GaN it picks the dislocation that gathers more Al, but not the one that gathers more Mg. Binding energies in other hosts, and the charge levels, are unchecked. In 15 repeats, a cell with 1.8 times the atoms changed r²SCAN's binding by 0.025 eV (3%) on average, and by up to 0.08 eV (20%) for a charged dopant in GaAs. In 5, a longer line changed it by 0.016 eV (1%) on average. In 29 random cases, two searches from different seeds, one twice as wide and neither with exchanges of atoms, gave main values within 0.05 eV in 25. For a vacancy and an interstitial in SiC they differed by 0.6 and 0.7 eV (19 and 66%). In 6 cases the energy at some charge differed by over 0.1 eV, so the other charges and the levels are less sure. On 67 bindings in 14 semiconductors, r²SCAN in VASP differed by 0.024 eV (2%) on average, and at most by 0.18 eV (43%), for Cu in InP. That leaves out five in which VASP ended in another spin state, and those in which it gave no value. In 58 tests of r²SCAN, PBEsol and RPBE on small cells, these settings gave forces within 0.5% of those at 600 eV with the default cores.", "charge": {"at_the_core": -1, "in_the_perfect_crystal": 0}, "binding_energy_eV": {"r²SCAN": 0.25, "HSE06": 0.42, "dielectric-dependent r²SCAN hybrid": 0.3}, "agreement": "All find attraction. They span 0.17 eV, or 53% of their mean size.", "by_charge": {"+2": {"r²SCAN at the core": "leaves holes in a band", "r²SCAN in the perfect crystal": "leaves holes in a band"}, "0": {"r²SCAN at the core": "5 Si at 2.24–2.64 Å, 0.0 μB", "r²SCAN in the perfect crystal": "4 Si at 2.31 Å, 0.0 μB", "binding_eV": {"r²SCAN": 0.21, "HSE06": 0.38}}, "−1": {"r²SCAN at the core": "5 Si at 2.25–2.59 Å, 1.0 μB", "r²SCAN in the perfect crystal": "not calculated"}, "−2": {"r²SCAN at the core": "5 Si at 2.22–2.52 Å, 0.0 μB, but not stable while the clean core is neutral, so the core itself may hold these carriers", "r²SCAN in the perfect crystal": "leaves electrons in a band"}}, "charge_levels": {"about": "Transitions between the charges that count, in eV above the perfect crystal's valence edge, so with no shallow, hydrogen-like ones. HSE06 has only the charges that r²SCAN makes stable in or near its gap, at the core or in the crystal. The core's are given only within the window in which the clean core stays neutral, as judged by the clean array's bands and by opening a bond to trap two carriers.", "r²SCAN": {"crystal's_gap": 0.77, "in_the_perfect_crystal": "none found", "window": [0.07, 0.59], "at_the_core": {"0/−1": 0.35}, "binding_eV_with_the_Fermi_level_at_the_window's_ends": [0.21, 0.45]}, "HSE06": {"crystal's_gap": 1.15, "in_the_perfect_crystal": "none found", "window": [0.09, 0.97], "at_the_core": {"0/−1": 0.53}, "binding_eV_with_the_Fermi_level_at_the_window's_ends": [0.38, 0.82]}}, "by_place": {"about": "r²SCAN's binding at each unlike place that it relaxed, with the charge 0 there and in the perfect crystal.", "columns": ["x from the core's middle (Å)", "y", "the clean site's volume (% over the crystal's)", "nearest atoms", "binding (eV)"], "rows": [[-0.1, 0.2, 2.3, "5 Si at 2.24–2.64 Å", 0.21], [0.1, 0.2, 2.2, "5 Si at 2.24–2.58 Å", 0.02], [1.1, -3.5, -5.3, "4 Si at 2.26–2.31 Å", 0.01], [-11.0, -8.9, 0.1, "4 Si at 2.31–2.32 Å", 0.0, "between the dislocations"], [-2.1, -3.6, -5.9, "4 Si at 2.27–2.31 Å", -0.03], [0.1, 2.8, 6.6, "4 Si at 2.32–2.37 Å", -0.17], [0.8, -0.4, 0.0, "4 Si at 2.28–2.39 Å", -0.25], [-0.6, -0.4, 0.8, "4 Si at 2.28–2.40 Å", -0.4]]}, "structures_in_r²SCAN": {"about": "Of the main states. Atoms are given in Å from the guest, with z along the line, and at the core y normal to {111}. The crystal's nearest neighbours are 2.36 Å apart. A Löwdin charge depends on its basis, and suits only a comparison of the two places.", "clean_core": {"period_ang": 7.7, "in_7.70_ang_of_line": {"rings_of_3_4_5_or_7_atoms": {"5": 4, "7": 8}, "atoms_without_their_four_usual_neighbours": {}}, "shortest_and_longest_bonds_ang": {"Si–Si": [2.31, 2.46]}, "least_and_greatest_bond_angle_deg": [94, 134]}, "at_the_core": {"ang_from_the_core's_middle": 0.1, "side": "level with its middle", "clean_site's_Voronoi_volume_percent_over_the_crystal's": 2.3, "clean_site's_neighbours": {"Si": 4}, "electron's_potential_energy_at_the_clean_site_over_the_far_atoms'_eV": -0.11, "nearest_atoms": "5 Si at 2.25–2.59 Å", "ang_off_its_site": 0.87, "host_atoms_that_moved_over_0.3_bonds": 0, "Lowdin_charge_e": 0.15, "moment_added_to_the_cell_muB": 1.0, "guest's_Hirshfeld_moment_muB": 0.44, "charge_correction_eV": 0.06, "atoms": ["Ru 0.00 0.00 0.00", "Si 0.03 -0.63 -2.16", "Si 0.81 -0.38 2.16", "Si 0.01 2.35 -0.47", "Si -2.42 -0.44 -0.58", "Si 2.47 -0.47 -0.62", "Si 0.09 -2.60 1.27", "Si -0.68 0.37 3.75", "Si -1.16 3.40 1.35", "Si 0.14 -2.94 -2.51", "Si 1.12 -3.69 -0.54", "Si -3.73 0.38 1.25", "Si 3.89 0.35 1.14", "Si 2.22 3.40 -0.58", "Si -3.07 -2.73 -0.57"]}, "in_the_perfect_crystal": {"nearest_atoms": "4 Si at 2.31 Å", "ang_off_its_site": 0.0, "host_atoms_that_moved_over_0.3_bonds": 0, "Lowdin_charge_e": 0.07, "moment_added_to_the_cell_muB": 0.0, "relaxation_volume_from_the_cell's_pressure_ang3": -2.9, "atoms": ["Ru 0.00 0.00 0.00", "Si 0.00 2.31 0.00", "Si 1.09 -0.77 1.89", "Si 1.09 -0.77 -1.89", "Si -2.18 -0.77 0.00", "Si 3.33 0.00 1.91", "Si -3.32 0.00 1.92", "Si 1.10 -3.14 1.91", "Si 2.22 3.13 0.00", "Si -1.11 3.13 1.92", "Si 3.33 0.00 -1.92", "Si -0.01 0.00 3.84", "Si -2.21 -3.14 0.00", "Si 1.10 -3.14 -1.92", "Si -1.11 3.13 -1.93", "Si -3.32 0.00 -1.93", "Si -0.01 0.00 -3.84"]}}, "run_times": ["r²SCAN relaxation of the host alone in the dipole's cell, with a search for lower electronic states, in our DFT code (576 atoms): 339 s on 32 vCPUs (AMD EPYC).", "a search of a defect's sites and shapes, with the learned potential PET-MAD, 2 runs (576 atoms): 260 to 403 s each on 16 vCPUs (AMD EPYC, Intel Xeon).", "r²SCAN relaxation of the defect in the dipole's cell, with a search for lower electronic states, in our DFT code, 17 runs (576 atoms): 45 to 87 s each on one H100.", "relaxations with a learned potential, and not DFT, 7 runs (576 atoms): 5 to 14 s each on one shared H100.", "HSE06 single point of the defect in the dipole's cell, with a search for lower electronic states, in our DFT code, 4 runs (576 atoms): 57 to 65 s each on one H100.", "HSE06 single point of the host alone in the dipole's cell, with a search for lower electronic states, in our DFT code (576 atoms): 44 s on one H200.", "r²SCAN relaxation of carriers that the clean core traps, in the dipole's cell, with a search for lower electronic states, in our DFT code, 2 runs (576 atoms): 328 to 339 s each on 32 vCPUs (AMD EPYC).", "dielectric-dependent r²SCAN hybrid single point of the defect in the dipole's cell, with a search for lower electronic states, in our DFT code (576 atoms): 75 s on one H100.", "dielectric-dependent r²SCAN hybrid single point of the host alone in the dipole's cell, with a search for lower electronic states, in our DFT code (576 atoms): 54 s on one H200.", "r²SCAN relaxation of the host alone in the perfect supercell, with a search for lower electronic states, in our DFT code (576 atoms): 321 s on 32 vCPUs (AMD EPYC).", "r²SCAN relaxation of the defect in the perfect supercell, with a search for lower electronic states, in our DFT code, 4 runs (576 atoms): 43 to 57 s each on one H100.", "HSE06 single point of the defect in the perfect supercell, with a search for lower electronic states, in our DFT code (576 atoms): 58 s on one H100.", "HSE06 single point of the host alone in the perfect supercell, with a search for lower electronic states, in our DFT code (576 atoms): 47 s on one H100.", "dielectric-dependent r²SCAN hybrid single point of the defect in the perfect supercell, with a search for lower electronic states, in our DFT code (576 atoms): 72 s on one H100.", "dielectric-dependent r²SCAN hybrid single point of the host alone in the perfect supercell, with a search for lower electronic states, in our DFT code (576 atoms): 56 s on one H200."]}